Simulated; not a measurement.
{"formula": "Y2Ni2Pt5Al", "space_group": "P4/mbm", "property": "plasma frequency and Fermi velocity", "method": {"name": "r²SCAN", "program": "The DFT code and BoltzTraP2 26.3.1", "known_error": "In our tests on 28 metals, its plasma frequencies missed the measured ones by 13% in the median and were mostly too high, most of all in the magnets Fe and FeSn, at 1.7 and 2.6 times the measured."}, "notes": ["BoltzTraP2 interpolated the bands from 2880 irreducible k-points. The sums over the Fermi surface are at 300 K, without spin–orbit coupling. The plasma frequency is Drude's, unscreened. All electrons are taken to have one mean free path λ, which isn't calculated. Correlations that make electrons heavier are left out.", "These are the figures of the magnetic order that is given, and can change much with that order."], "caution": "The crystal's structure or ground state is in some doubt; see the notes after the results.", "structure": {"cell": {"a": 9.189, "c": 3.857}, "sites": [["Y", "4g", 0.174, 0.674, 0], ["Ni", "4g", 0.3758, 0.8758, 0], ["Pt", "2c", 0, 0.5, 0.5], ["Pt", "8j", 0.0683, 0.2044, 0.5], ["Al", "2a", 0, 0, 0]], "relaxed_in": "r²SCAN", "starting_structure": "a calculated one from the Alexandria database"}, "values": {"plasma_frequency_eV": 2.91, "rms_fermi_velocity_1e5_m_per_s": 3.07, "resistivity_times_mean_free_path_1e-16_ohm_m2": 19.7, "lowest_plasma_frequency_eV": 2.75, "highest_plasma_frequency_eV": 3.2, "resistivity_times_mean_free_path_along_best_axis_1e-16_ohm_m2": 17.1, "resistivity_times_mean_free_path_along_worst_axis_1e-16_ohm_m2": 21.4, "spin_polarisation_of_current_percent": 3}, "ground_state": {"method": "r²SCAN", "program": "dft", "energy_above_hull_meV_per_atom": 47, "magnetic_order": "ferromagnetic"}, "notes_on_the_results": {"notes": ["The plasma frequency is 2.75 eV in the ab plane and 3.20 along c, with a root mean square of 2.91.", "The resistivity times λ is 21.4 × 10⁻¹⁶ Ω m² in the ab plane and 17.1 along c, with a harmonic mean of 19.7.", "The mean plasma frequency is 2.09 eV for the majority spin and 2.03 eV for the minority spin, which add in squares. In these sums the two spins have 0.24 and 0.31 states per eV and atom, with root-mean-square velocities of 3.33 and 2.86 × 10⁵ m/s. With one relaxation time, the current's spin polarisation is 3%, in favour of the majority spin.", "The remaining notes are on the crystal's structure and ground state.", "DFT often gives a metal weak moments that the real one lacks, so this one's may not be real."]}, "run_times": {"this_property": ["r²SCAN single point with band energies, 29 runs (20 atoms, 288 k-points, spin-polarised): from 41 s (bands at 36 k-points) to 2.6 min (bands at 160 k-points) on 16 vCPUs (Intel Xeon), summing to 52 min.", "BoltzTraP2, band interpolation and Boltzmann transport, 6 runs (20 atoms, 26 bands): from 4 s (36 irreducible k-points) to 81 s (2,880 irreducible k-points) on 4 vCPUs (AMD EPYC), summing to 2.0 min.", "Together these used 14 vCPU-hours."]}}